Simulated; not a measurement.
{"formula": "Sc3ZrCu2", "space_group": "P4/mmm", "property": "orbital make-up of the electronic states", "method": {"name": "r²SCAN, with Löwdin's projections of the states", "program": "our DFT code", "known_error": "In our tests on 61 crystals, our DFT code and VASP agreed within 0.05 eV on a centre and 1 point on a share nine times in ten, but another choice of orbitals often changes a share by 10 to 60% of itself, and typically moves a centre by 0.1 eV, or by 0.3 for an early metal's d and 0.7 for a metal's p."}, "notes": ["Our DFT code projects the states on free atoms' orbitals, made orthogonal by Löwdin's method, and our own script averages over energy, so counts and shares are approximate.", "A shell's centre is the mean energy of the middle 80% of its filled states, over all its element's atoms, and its marks are the means around their 10% and 90% points. Its count includes its share of the bonds, so a formally empty shell has one too.", "Energies are from the Fermi level, and states are counted down to −12 eV, or −17 for Sc 3d and Zr 4d. A shell may have gaps between its marks, so its centre is a mean and needn't be a level. Weight in a distant band can pull a mark far out, and the centre too.", "Densities of states are of both spins, and are converged to about 5%, except beside narrow peaks and in dips. Those at the Fermi level are averaged over about 0.1 eV, so beside a steep edge they take in its tail.", "The rest of the states lies in shells that aren't named, such as most elements' outer s, or in no orbital, as between the atoms. Most metals' empty p shells aren't projected on, so their neighbours' counts and shares take in part of that weight.", "The d shell of Sc is wide enough to take in part of the neighbours' states, so its weight in the filled states and at the Fermi level can be too high."], "caution": "The crystal's structure or ground state is in some doubt; see the notes after the results.", "structure": {"cell": {"a": 3.226, "c": 11.093}, "sites": [["Sc", "1a", 0, 0, 0], ["Sc", "2g", 0, 0, 0.2938], ["Zr", "1d", 0.5, 0.5, 0.5], ["Cu", "2h", 0.5, 0.5, 0.1465]], "relaxed_in": "r²SCAN", "starting_structure": "a calculated one from the Alexandria database"}, "values": {"filled_shells": {"Sc 3d": {"electrons_per_atom": 1.9, "centre_eV": -1.56, "lower_mark_eV": -3.8, "upper_mark_eV": -0.2}, "Zr 4d": {"electrons_per_atom": 3.3, "centre_eV": -1.0, "lower_mark_eV": -2.2, "upper_mark_eV": -0.2}, "Cu 3d": {"electrons_per_atom": 9.7, "centre_eV": -3.36, "lower_mark_eV": -3.8, "upper_mark_eV": -2.8}}, "states_at_the_fermi_level_per_eV_per_atom": 0.78, "mean_states_per_eV_per_atom_in_ranges_from_the_fermi_level": {"−1.5 to 0 eV": 0.85, "−0.3 to 0 eV": 0.88, "0 to 0.3 eV": 0.77, "0 to 1.5 eV": 0.98}, "shares_at_the_fermi_level_percent": {"Sc 3d": 47, "Zr 4d": 24, "Cu 3d": 4, "the rest": 25}, "states_at_the_fermi_level_per_eV_per_atom_of_its_element": {"Sc 3d": 0.73, "Zr 4d": 1.13, "Cu 3d": 0.085}}, "ground_state": {"method": "r²SCAN", "program": "our DFT code", "energy_above_hull_meV_per_atom": 31, "magnetic_order": "antiferromagnetic", "kind_of_order_is_decided_in_this_method": false}, "notes_on_the_results": {"notes": ["Within 1.5 eV of the Fermi level the density of states, per eV and atom and averaged over about 0.1 eV, is highest (1.23) at +0.65 eV. Within 1.5 eV of the Fermi level it is lowest (0.55) at the lower end of that range.", "The remaining notes are on the crystal's structure and ground state.", "The magnetic order is undecided, since the lowest states are too close to rank with confidence. DFT often gives a metal weak moments that the real one lacks, so this one's may not be real."]}, "run_times": {"this_property": ["Our DFT code, r²SCAN single point with density of states (12 atoms, 8×8×8 k-mesh, 15×15×15 k-mesh for the density of states, spin-polarised): 72 s on 16 vCPUs (AMD EPYC)."]}}